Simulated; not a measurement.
{"formula": "Ti5Fe3", "space_group": "P4/mmm", "property": "magnetocrystalline anisotropy and orbital moments", "method": {"name": "r²SCAN with spin–orbit coupling, in the projected form, by second variation, summed by tetrahedra", "program": "dft", "known_error": "On 20 ferromagnetic metals in our tests, given their measured structures and orders, it had the measured easy direction for 16 and the anisotropy constant within a factor of two for 10, but another order can reverse its sign. r²SCAN has no unique form for spins that can tilt. On 60 random magnets with small cells, in the DFT code but with smearing, older PAW data and coarser k-meshes, the spin–orbit part in its multicollinear form, which we trust less, differed from the projected form's by a median of 21%, and had the other sign for 6. In the projected form, second variation came within 10% of self-consistent runs for 56 of the 58 of those that had both."}, "notes": ["The anisotropy is for 0 K, and includes the dipolar energy. We haven't tested the orbital moments against measurements.", "An element's sites are numbered as they come in the structure.", "The remaining notes are on the crystal's structure and ground state.", "r²SCAN puts the magnetic metals Cr, Fe and Co too low in energy beside many of their compounds, so one that has been made can seem unstable, most of all where that element is among its competing phases."], "caution": "Some of these results are doubtful; see the notes after them.", "values": {"anisotropy_constant_MJ_per_m3": -0.0037, "anisotropy_energy_meV_per_magnetic_atom": -0.0025, "easy_plane_at_right_angles_to": "c", "direction_is_clear_of_the_k_point_error": true, "orbital_moments_μB": {"spins along c": {"Ti3": -0.004, "Fe1": 0.012}, "spins along a": {"Ti3": -0.003, "Fe1": 0.01}}}, "structure": {"cell": {"a": 2.965, "c": 12.467}, "sites": [["Ti", "1a", 0, 0, 0], ["Ti", "2g", 0, 0, 0.2338], ["Ti", "2h", 0.5, 0.5, 0.3833], ["Fe", "1b", 0, 0, 0.5], ["Fe", "2h", 0.5, 0.5, 0.1174]], "relaxed_in": "r²SCAN", "starting_structure": "a calculated one from the Alexandria database"}, "ground_state": {"method": "r²SCAN", "program": "dft", "energy_above_hull_meV_per_atom": 47, "magnetic_order": "ferromagnetic", "kind_of_order_is_decided_in_this_method": false}, "notes_on_the_results": {"notes": ["Spin–orbit coupling is added to the collinear state by second variation. In r²SCAN the spin moments within atomic spheres are Ti2 0.08, Ti3 −0.15, Fe1 0.73 μB.", "The spins lie in the plane at right angles to c. Along c they cost 0.0025 meV per magnetic atom more, so K = −0.0037 MJ/m³, to within about 0.0018 from the k-points and how they are summed.", "In meV per magnetic atom, the energy along a less that along c is made of +0.0004 from spin–orbit coupling in second variation with smearing, −0.0010 from removing the smearing and −0.0019 from the dipolar fields between the atoms (without a sample's shape). Half the change in each element's spin–orbit energy is Ti +0.0041, Fe −0.0038. That splits what two elements cause together equally between them, and would add up to the first part if second order were exact. The shares leave out what removing the smearing adds, so they are at best a rough guide to which element causes the anisotropy.", "Orbital moments are means over a site's atoms, projected on orthogonalised (Löwdin) atomic orbitals, in second variation, and positive where parallel to the atom's spin.", "The elements' parts nearly cancel, so second variation may be far off a self-consistent result.", "The dipolar part is summed over the spin density of the run without spin–orbit coupling. It leaves out each atom's field on itself, taking an atom to be all the points that lie nearest to it.", "In its projected form, r²SCAN sees the spin density only along the direction that is being tested, so a tilt of the spins away from that direction has no exchange field.", "The finest k-mesh has 4,056 points. The directions' energies are summed on it by tetrahedra, which have no smearing but converge more slowly with the k-mesh. The density, the spin and orbital moments and the elements' shares have a Gaussian smearing of 0.1 eV. The PAW data and the cutoff, of 561 eV, are the defaults of the DFT code.", "The remaining notes are on the crystal's structure and ground state.", "The magnetic order is undecided, since the lowest states are too close to rank with confidence. DFT often gives a metal weak moments that the real one lacks, so this one's may not be real."]}, "run_times": {"this_property": ["r²SCAN single point (8 atoms, 507 k-points, spin-polarised): 27 s on 4 vCPUs (Intel Xeon).", "NumPy and SciPy, dipolar sum over the spin density: 3 s on 4 vCPUs (Intel Xeon).", "r²SCAN single point with force-theorem magnetic anisotropy, continued from the converged state (8 atoms, 507 k-points, 4,056-point k-mesh for the non-self-consistent bands, spin-polarised): 5.3 min on 4 vCPUs (Intel Xeon).", "Together these used 23 vCPU-minutes."]}}